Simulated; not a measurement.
{"formula": "GdNiAl4", "space_group": "Cmcm", "property": "plasma frequency and Fermi velocity", "method": {"name": "r²SCAN", "program": "The DFT code and BoltzTraP2 26.3.1", "known_error": "In our tests on 28 metals, its plasma frequencies missed the measured ones by 13% in the median and were mostly too high, most of all in the magnets Fe and FeSn, at 1.7 and 2.6 times the measured."}, "notes": ["BoltzTraP2 interpolated the bands from 1615 irreducible k-points. The sums over the Fermi surface are at 300 K, without spin–orbit coupling. The plasma frequency is Drude's, unscreened. All electrons are taken to have one mean free path λ, which isn't calculated. Correlations that make electrons heavier are left out.", "These are the figures of the magnetic order that is given, and can change much with that order.", "The remaining notes are on the crystal's structure and ground state.", "r²SCAN can choose the wrong magnetic order in a metal."], "structure": {"cell": {"a": 4.06, "b": 15.464, "c": 6.569}, "sites": [["Gd", "4c", 0, 0.3837, 0.25], ["Ni", "4c", 0, 0.7259, 0.25], ["Al", "4a", 0, 0, 0], ["Al", "4c", 0, 0.5779, 0.25], ["Al", "8f", 0, 0.1903, 0.053]], "relaxed_in": "r²SCAN", "starting_structure": "a calculated one from the Materials Project"}, "values": {"plasma_frequency_eV": 3.81, "rms_fermi_velocity_1e5_m_per_s": 5.52, "resistivity_times_mean_free_path_1e-16_ohm_m2": 20.0, "lowest_plasma_frequency_eV": 2.48, "highest_plasma_frequency_eV": 4.64, "resistivity_times_mean_free_path_along_best_axis_1e-16_ohm_m2": 13.2, "resistivity_times_mean_free_path_along_worst_axis_1e-16_ohm_m2": 44.0}, "ground_state": {"method": "r²SCAN", "program": "dft", "energy_above_hull_meV_per_atom": 0, "magnetic_order": "antiferromagnetic"}, "notes_on_the_results": {"notes": ["The plasma frequency is 4.64 eV along a, 3.97 along c and 2.48 along b, with a root mean square of 3.81. On their own k-mesh, these sums have 0.31 states per eV and atom at the Fermi level.", "The resistivity times λ is 13.2 × 10⁻¹⁶ Ω m² along a, 19.3 along c and 44.0 along b, with a harmonic mean of 20.0."]}, "run_times": {"this_property": ["r²SCAN single point with band energies, 14 runs (24 atoms, 240 k-points, spin-polarised): from 36 s (bands at 45 k-points) to 1.9 min (bands at 320 k-points) on 16 vCPUs (AMD EPYC), summing to 18 min.", "BoltzTraP2, band interpolation and Boltzmann transport, 5 runs (24 atoms): from 5 s (22 bands, 45 irreducible k-points) to 23 s (22 bands, 1,615 irreducible k-points) on 4 vCPUs, summing to 49 s.", "Together these used 4.9 vCPU-hours."]}}